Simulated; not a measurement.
{"material": "amorphous SiO₂/largely crystalline HfO₂ with an oxide layer of 50% Al and 50% Ca", "family": "dipole layers between amorphous silica and largely crystalline hafnia", "design": {"dopant": "Ca", "codopant": "Al", "share": 50}, "added_cations_1e14_per_cm2": {"Al": 3.63, "Ca": 3.63}, "method": "Learned potentials made this structure. NEP89 quenched the two films, and PET-MAD relaxed them, and then, with every mass set to 25 u, melted the middle of the stack at 5000 K, held it at 3200 K for 4.5 ps, cooled it to 1400 K in 9 ps and then to 100 K, and relaxed it. r²SCAN at 500 eV (PAW, Γ point, dipole correction) then relaxed it for up to 12 steps, towards 0.12 eV/Å. Atoms tagged 0 stayed where the potentials put them, and those tagged 2 moved as one body. The undoped stacks' and crystalline oxides' values were calculated beforehand in the DFT code, with the same PAW files. A threshold shift is the vacuum step of a blank, which is the same stack with a layer of HfO₂, less this stack's.", "check_against_measurements": "This method missed its check: for six elements, differences between mean shifts were 0.32 V off, where 0.25 was allowed and predicting no change gives 0.44. That supports a large change's direction, and not its size. The other quantities are unchecked. Measured with Al alone, in other stacks: +40 mV for each 10¹⁴/cm² (Suarez-Segovia et al., IEEE Electron Device Letters), and +0.12 V for 0.56 nm of its oxide (Zheng et al., IEEE Transactions on Electron Devices, 2022). No measured shift was compared for Ca.", "limits": "There is no silicon channel, gate metal or fixed charge, and the layer was put at the interface by hand. The potentials have no explicit long-range electrostatics. PET-MAD's energies favour large dipoles more than r²SCAN's do, so it probably exaggerates differences between layers. The slab's free faces can set its gap. The melt's height is fixed by an assumed volume for each oxide, which the added thickness mostly repeats.", "note": "This is one small glass. Its step scatters from glass to glass by 0.6 to 1.2 V, depending on the layer, so only the mean of many is a prediction. A state's shares are as the DFT code divides it among the atoms, and another division would give other shares.", "zero_of_the_shifts": "The blank only adds HfO₂ to HfO₂, which should shift nothing, yet its vacuum step lies 0.26 ± 0.05 V from that of the stack with no layer, for an unknown cause. So the zero of these shifts is unsure by about that much, and those from the blank were mostly more negative than the measured ones.", "threshold_shift_of_all_cells_V": {"mean": -0.407, "standard_error": 0.08, "cells": 128, "mean_from_the_stack_with_no_layer": -0.143}, "r2SCAN": {"vacuum_step_hafnia_less_silica_eV": -0.401, "slab_gap_eV": 4.135, "highest_filled_state_shares": {"O": 0.96, "Si": 0.0, "Hf": 0.04, "Al": 0.0, "Ca": 0.0}, "lowest_empty_state_shares": {"O": 0.51, "Si": 0.01, "Hf": 0.4, "Al": 0.02, "Ca": 0.06}, "threshold_shift_V": -0.373, "largest_force_left_eV_per_angstrom": 0.124, "dopants": {"Al": {"effective_coordination_number": 4.15, "oxygen_bond_angstrom": 1.802, "share_of_its_oxygens_on_Si": 0.07, "share_of_its_oxygens_on_Hf": 0.86}, "Ca": {"effective_coordination_number": 5.01, "oxygen_bond_angstrom": 2.378, "share_of_its_oxygens_on_Si": 0.52, "share_of_its_oxygens_on_Hf": 0.62}}, "Si_O_Si_bridges": 43, "oxygens_on_one_Si": 10, "O_O_bonds": 0}, "structure_from_the_learned_potentials": {"cell_angstrom": [10.5, 10.5, 29.0], "elements": "O O O O O O Si O O O O Si O Si O O O O O O Si Si O O O Si O O Si Si O O Si O O O Si Si O O O Si O Si O Si O O O O O Si Si Si O O Si Si O Si O Si O Si O O O Si O O O Si O O O Hf O O O Hf Hf Hf O O O Hf Hf O O O O O O O O O O O Hf O O Hf O Hf O Hf O O Hf Hf O O Hf O O Hf Hf Hf O O O O O Hf Hf Hf O O O O O O Hf O O O Hf Hf O O Hf Hf O O O O Al Ca O Ca O Ca O Al O O O Ca Al Al O O", "tags": "100011010110110101000100011010111101001101001011100110001101101100100010121122221211212212122221111112212112212121122112222121111212211211122212111111111111111111", "positions_angstrom": [[0.124, 4.81, 12.984], [0.661, 9.747, 8.353], [6.392, 0.08, 6.088], [7.056, 6.276, 7.978], [1.254, 0.284, 12.78], [6.575, 4.523, 9.926], [3.548, 4.322, 8.6], [9.382, 1.639, 11.959], [1.014, 5.761, 5.73], [1.911, 9.138, 10.834], [6.143, 8.675, 13.228], [2.032, 4.522, 6.029], [4.547, 6.964, 11.864], [6.824, 9.364, 10.103], [0.21, 8.219, 6.235], [8.604, 2.197, 9.635], [8.786, 9.761, 7.078], [3.642, 5.439, 9.772], [6.623, 9.384, 8.503], [3.448, 2.837, 9.247], [7.683, 5.137, 8.909], [5.719, 5.963, 16.233], [4.848, 4.446, 7.631], [6.923, 8.059, 6.153], [3.56, 4.6, 5.377], [10.334, 6.061, 9.681], [4.847, 4.311, 11.858], [0.083, 6.417, 8.142], [1.599, 10.177, 9.61], [8.781, 2.547, 8.103], [5.362, 9.084, 10.705], [2.536, 5.376, 12.189], [2.051, 9.355, 12.461], [1.393, 8.282, 13.495], [0.452, 0.403, 5.975], [1.575, 2.962, 12.295], [10.4, 6.648, 6.532], [6.131, 1.59, 6.656], [0.758, 4.863, 10.315], [7.897, 8.222, 10.532], [1.228, 3.154, 5.58], [1.222, 4.444, 11.813], [7.602, 1.926, 7.215], [0.953, 1.858, 6.541], [0.012, 7.458, 10.449], [5.069, 4.354, 6.024], [8.802, 5.667, 9.942], [9.449, 1.639, 14.517], [6.918, 2.629, 11.688], [2.431, 1.623, 7.151], [10.278, 2.245, 7.595], [0.044, 0.542, 11.692], [8.021, 1.67, 11.032], [3.51, 1.493, 8.343], [5.62, 2.829, 5.704], [5.017, 1.381, 7.809], [4.961, 8.53, 12.174], [6.51, 4.206, 11.545], [8.871, 6.285, 6.045], [3.928, 5.588, 11.354], [0.751, 0.891, 10.28], [7.275, 6.494, 6.386], [7.211, 5.107, 12.601], [9.316, 8.13, 11.326], [2.263, 4.556, 7.641], [8.531, 4.134, 7.971], [7.339, 0.261, 10.726], [10.399, 9.663, 6.908], [6.222, 5.468, 5.632], [3.064, 0.186, 9.152], [9.279, 7.286, 12.67], [7.186, 9.444, 6.967], [0.417, 6.694, 19.925], [3.961, 10.272, 23.61], [1.823, 6.512, 15.283], [1.983, 7.78, 19.567], [9.197, 2.626, 21.609], [7.457, 7.832, 23.565], [7.463, 10.275, 23.613], [5.708, 3.873, 23.193], [5.467, 2.784, 19.516], [7.46, 1.215, 22.088], [3.841, 3.991, 19.576], [7.331, 9.085, 19.833], [3.958, 2.579, 23.56], [0.398, 2.854, 14.119], [3.963, 6.46, 22.087], [9.21, 0.096, 21.799], [9.443, 4.445, 18.118], [3.957, 5.023, 23.618], [8.173, 9.854, 16.034], [2.203, 2.619, 21.608], [0.463, 5.019, 23.623], [9.205, 7.873, 21.607], [5.712, 0.096, 21.796], [7.478, 6.528, 19.842], [9.422, 7.306, 15.2], [0.484, 9.247, 16.573], [3.385, 1.292, 16.194], [6.555, 3.842, 18.115], [2.276, 0.956, 17.877], [5.712, 9.124, 23.185], [5.706, 2.623, 21.605], [2.411, 2.498, 19.454], [7.458, 5.024, 23.622], [9.19, 8.271, 19.575], [4.882, 4.545, 16.048], [0.453, 2.577, 23.563], [9.207, 3.874, 23.197], [5.787, 7.78, 19.361], [5.712, 5.344, 21.803], [3.474, 9.873, 15.649], [7.46, 6.463, 22.093], [0.08, 4.148, 15.527], [4.002, 1.377, 20.029], [2.214, 9.121, 23.186], [0.464, 6.457, 22.09], [7.136, 0.066, 18.323], [10.004, 1.787, 17.102], [2.219, 7.868, 21.601], [7.452, 2.581, 23.566], [3.967, 7.83, 23.558], [9.211, 5.347, 21.81], [0.264, 6.601, 14.014], [3.96, 1.21, 22.085], [0.41, 0.384, 18.29], [0.629, 1.51, 19.896], [2.582, 7.568, 17.668], [0.649, 9.236, 19.518], [0.468, 7.828, 23.557], [8.832, 7.444, 17.78], [2.211, 5.341, 21.8], [9.211, 9.126, 23.19], [4.97, 2.078, 15.171], [9.068, 10.026, 18.415], [0.461, 10.268, 23.616], [7.877, 5.459, 18.039], [2.152, 8.343, 15.911], [3.933, 7.048, 19.928], [2.208, 0.093, 21.797], [0.459, 1.209, 22.09], [2.209, 3.873, 23.193], [9.758, 9.646, 11.612], [5.712, 7.872, 21.601], [5.267, 7.144, 15.285], [7.005, 1.379, 19.758], [5.859, 2.893, 16.586], [3.306, 5.27, 17.805], [7.301, 5.608, 16.064], [3.868, 3.58, 13.917], [5.618, 6.392, 17.833], [7.388, 6.82, 13.861], [4.664, 2.108, 17.669], [0.079, 3.556, 17.184], [5.652, 9.27, 17.933], [7.184, 1.61, 16.723], [3.649, 9.348, 12.735], [5.739, 9.346, 15.365], [9.314, 8.536, 16.425], [8.71, 1.113, 15.966], [2.172, 2.327, 15.002], [1.674, 3.665, 17.947]]}, "structure_after_r2SCAN": {"cell_angstrom": [10.5, 10.5, 29.0], "elements": "O O O O O O Si O O O O Si O Si O O O O O O Si Si O O O Si O O Si Si O O Si O O O Si Si O O O Si O Si O Si O O O O O Si Si Si O O Si Si O Si O Si O Si O O O Si O O O Si O O O Hf O O O Hf Hf Hf O O O Hf Hf O O O O O O O O O O O Hf O O Hf O Hf O Hf O O Hf Hf O O Hf O O Hf Hf Hf O O O O O Hf Hf Hf O O O O O O Hf O O O Hf Hf O O Hf Hf O O O O Al Ca O Ca O Ca O Al O O O Ca Al Al O O", "tags": "100011010110110101000100011010111101001101001011100110001101101100100010121122221211212212122221111112212112212121122112222121111212211211122212111111111111111111", "positions_angstrom": [[-0.028, 4.973, 12.823], [0.661, 9.747, 8.353], [6.392, 0.08, 6.088], [7.056, 6.276, 7.978], [1.186, 0.285, 12.783], [6.564, 4.533, 9.924], [3.548, 4.322, 8.6], [9.378, 1.678, 11.958], [1.014, 5.761, 5.73], [1.856, 9.126, 10.853], [6.004, 8.804, 13.184], [2.032, 4.522, 6.029], [4.492, 7.001, 11.818], [6.754, 9.404, 10.114], [0.21, 8.219, 6.235], [8.609, 2.197, 9.639], [8.786, 9.761, 7.078], [3.628, 5.454, 9.755], [6.623, 9.384, 8.503], [3.448, 2.837, 9.247], [7.683, 5.137, 8.909], [5.02, 6.302, 16.092], [4.848, 4.446, 7.631], [6.923, 8.059, 6.153], [3.56, 4.6, 5.377], [10.3, 6.112, 9.682], [4.811, 4.328, 11.842], [0.083, 6.417, 8.142], [1.595, 10.172, 9.617], [8.781, 2.547, 8.103], [5.26, 9.159, 10.673], [2.51, 5.344, 12.169], [1.913, 9.313, 12.502], [1.176, 8.303, 13.536], [0.452, 0.403, 5.975], [1.361, 3.036, 12.306], [10.4, 6.648, 6.532], [6.131, 1.59, 6.656], [0.768, 4.925, 10.25], [7.799, 8.253, 10.573], [1.228, 3.154, 5.58], [1.126, 4.532, 11.771], [7.602, 1.926, 7.215], [0.953, 1.858, 6.541], [-0.089, 7.48, 10.506], [5.069, 4.354, 6.024], [8.785, 5.673, 9.945], [8.811, 2.06, 14.385], [6.926, 2.684, 11.707], [2.431, 1.623, 7.151], [10.278, 2.245, 7.595], [0.016, 0.553, 11.67], [7.995, 1.7, 11.036], [3.51, 1.493, 8.343], [5.62, 2.829, 5.704], [5.017, 1.381, 7.809], [4.842, 8.581, 12.132], [6.479, 4.249, 11.553], [8.871, 6.285, 6.045], [3.9, 5.603, 11.34], [0.75, 0.898, 10.273], [7.275, 6.494, 6.386], [7.147, 5.193, 12.593], [9.211, 8.156, 11.386], [2.263, 4.556, 7.641], [8.531, 4.134, 7.971], [7.274, 0.308, 10.727], [10.399, 9.663, 6.908], [6.222, 5.468, 5.632], [3.064, 0.186, 9.152], [9.075, 7.348, 12.743], [7.186, 9.444, 6.967], [-0.508, 7.238, 19.844], [3.036, 10.854, 23.53], [1.331, 6.738, 15.503], [1.085, 8.283, 19.492], [8.273, 3.208, 21.528], [6.532, 8.414, 23.484], [6.538, 10.857, 23.532], [4.784, 4.455, 23.112], [4.611, 3.324, 19.452], [6.535, 1.797, 22.007], [3.008, 4.516, 19.285], [6.421, 9.624, 19.708], [3.034, 3.161, 23.479], [-0.123, 3.095, 13.992], [3.039, 7.042, 22.006], [8.286, 0.678, 21.718], [8.686, 4.974, 17.884], [3.033, 5.605, 23.538], [7.53, 10.215, 15.733], [1.279, 3.201, 21.527], [-0.461, 5.601, 23.542], [8.28, 8.455, 21.527], [4.788, 0.678, 21.715], [6.582, 7.06, 19.751], [9.089, 7.626, 15.269], [-0.261, 9.797, 16.512], [2.747, 1.553, 16.259], [5.824, 4.292, 18.076], [1.496, 1.522, 17.851], [4.788, 9.707, 23.104], [4.781, 3.205, 21.524], [1.496, 3.1, 19.383], [6.534, 5.606, 23.542], [8.296, 8.875, 19.481], [4.296, 4.814, 15.935], [-0.471, 3.159, 23.483], [8.282, 4.456, 23.117], [4.903, 8.27, 19.21], [4.787, 5.926, 21.722], [2.734, 10.18, 15.617], [6.535, 7.045, 22.012], [-0.559, 4.621, 15.259], [3.077, 1.985, 19.955], [1.289, 9.704, 23.105], [-0.461, 7.039, 22.01], [6.199, 0.664, 18.285], [9.313, 2.283, 16.899], [1.295, 8.45, 21.52], [6.528, 3.163, 23.485], [3.042, 8.412, 23.478], [8.287, 5.929, 21.73], [-0.168, 6.527, 14.238], [3.035, 1.792, 22.005], [-0.409, 0.908, 18.198], [-0.271, 2.06, 19.791], [1.746, 8.143, 17.623], [-0.24, 9.762, 19.414], [-0.456, 8.41, 23.477], [8.009, 7.992, 17.7], [1.287, 5.923, 21.72], [8.286, 9.708, 23.11], [4.32, 2.272, 15.176], [8.172, 10.66, 18.297], [-0.463, 10.85, 23.536], [7.094, 5.944, 18.009], [1.336, 8.759, 15.817], [3.056, 7.581, 19.846], [1.284, 0.675, 21.716], [-0.466, 1.791, 22.009], [1.285, 4.455, 23.112], [9.682, 9.685, 11.596], [4.788, 8.454, 21.52], [4.578, 7.413, 15.066], [6.147, 1.912, 19.776], [5.219, 3.239, 16.533], [2.417, 5.811, 17.469], [6.636, 6.038, 16.01], [3.351, 3.494, 13.67], [4.828, 6.842, 17.66], [7.081, 6.957, 13.861], [4.212, 2.254, 17.673], [-0.702, 4.039, 16.978], [4.828, 9.742, 17.766], [6.591, 2.053, 16.612], [3.522, 9.337, 12.772], [5.086, 9.596, 15.171], [8.633, 8.965, 16.31], [8.044, 1.459, 15.809], [1.53, 2.586, 15.024], [0.841, 4.193, 17.787]]}, "run_times": ["melt and quench of 2 cells with the learned potential PET-MAD, 64 runs (162 atoms): 1,917 to 4,628 s each on 4 vCPUs (AMD EPYC, Intel Xeon).", "r²SCAN relaxation, 128 runs (162 atoms): 103 to 1,247 s each on 16 vCPUs (AMD EPYC, Intel Xeon).", "HSE06 single point, 4 runs (162 atoms): 404 to 486 s each on 16 vCPUs (AMD EPYC)."]}